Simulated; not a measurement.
{"formula": "CsTlCoI4", "space_group": "P2_1/m", "property": "electric field gradients and quadrupole couplings", "method": {"name": "r²SCAN+U+rVV10 (U = 2.3 eV on Co)", "program": "dft", "known_error": "In our tests on 74 crystals, none a known magnet or with a U, 83 quadrupole couplings lay typically 10% from the measured ones, but small ones can be far off, and in four salts with nearly degenerate d orbitals Fe's Mössbauer splittings were mostly 1.6 to 3 times too large."}, "notes": ["The gradients are for atoms at rest. Vzz is the tensor's principal value of largest size. A coupling is the size of eQVzz/h, for the isotope's tabulated quadrupole moment Q (Stone, IAEA, INDC(NDS)-0833, 2021). A site's number counts its element's sites in the structure's order.", "Spin–orbit coupling is left out, which can move the gradients at and beside Tl and I. In our tests it moved some heavy elements' by next to nothing, and Bi's in Bi₂Se₃ by over half.", "We haven't compared a gradient at Tl with measurement, so the known error doesn't cover it.", "The gradients are those of the magnetic state, whose order, uneven filling of the orbitals or slight distortion can give a site a gradient or an asymmetry that the structure's symmetry forbids. Where it makes a site's atoms differ, the largest is given. An NQR line leaves out the hyperfine field of that order, which would split it.", "The remaining notes are on the crystal's structure and ground state.", "In our tests on five chlorides and bromides, the gap in r²SCAN with a U was up to 1.5 eV too narrow.", "With spin–orbit coupling a gap in r²SCAN+U+rVV10 is usually too narrow, so it needn't be nearer the real one than the gap without.", "r²SCAN+U+rVV10 can choose the wrong magnetic order, or give one to a crystal that really has none."], "caution": "Some of these results are doubtful; see the notes after them.", "structure": {"cell": {"a": 7.688, "b": 7.934, "c": 10.156, "beta": 108.97}, "sites": [["Cs", "2e", 0.198, 0.25, 0.0361], ["Tl", "2e", 0.2792, 0.25, 0.5783], ["Co", "2e", 0.7973, 0.25, 0.2249], ["I", "2e", 0.5777, 0.25, 0.3729], ["I", "2e", 0.6471, 0.25, 0.9518], ["I", "4f", 0.023, 0.5039, 0.2992]], "relaxed_in": "r²SCAN+U+rVV10 (U = 2.3 eV on Co)", "starting_structure": "a calculated one from the Alexandria database"}, "values": {"sites": {"Cs": {"Vzz_1e21_V_per_m2": -3.93, "asymmetry": 0.55, "isotope": "133Cs", "quadrupole_coupling_size_MHz": 0.326, "highest_NQR_line_MHz": 0.068}, "Tl": {"Vzz_1e21_V_per_m2": -2.48, "asymmetry": 0.12}, "Co": {"Vzz_1e21_V_per_m2": 1.02, "asymmetry": 0.81, "isotope": "59Co", "quadrupole_coupling_size_MHz": 10.3, "highest_NQR_line_MHz": 2.06}, "I1": {"Vzz_1e21_V_per_m2": 30.7, "asymmetry": 0.31, "Vzz_axis": "towards a neighbouring Co", "isotope": "127I", "quadrupole_coupling_size_MHz": 511, "highest_NQR_line_MHz": 151}, "I2": {"Vzz_1e21_V_per_m2": 27.3, "asymmetry": 0.08, "Vzz_axis": "towards a neighbouring Co", "isotope": "127I", "quadrupole_coupling_size_MHz": 455, "highest_NQR_line_MHz": 136}, "I3": {"Vzz_1e21_V_per_m2": 18.4, "asymmetry": 0.31, "Vzz_axis": "towards a neighbouring Co", "isotope": "127I", "quadrupole_coupling_size_MHz": 306, "highest_NQR_line_MHz": 90.0}}}, "ground_state": {"method": "r²SCAN+U+rVV10", "program": "dft", "energy_above_hull_meV_per_atom": 14, "magnetic_order": "antiferromagnetic"}, "notes_on_the_results": {"notes": ["By Löwdin's projections, I1's p orbital along the axis of Vzz holds 1.69 electrons, and the two across it 1.87 each on average; I2's p orbital along the axis of Vzz holds 1.71 electrons, and the two across it 1.85 each on average; I3's p orbital along the axis of Vzz holds 1.74 electrons, and the two across it 1.80 each on average. These counts move charge from anions to cations, so they compare only between sites with like neighbours, and to about 0.03 electron. In our tests an imbalance of under 0.2 electron followed the gradient poorly.", "Where the asymmetry is near 1, Vzz's sign and axis say little.", "The remaining notes are on the crystal's structure and ground state.", "The crystal's relaxation moved far from the starting structure.", "The electrons with a U may settle in several states, and this is the lowest that a search found in this cell.", "The ground state's band edges weren't searched for again with spin–orbit coupling, so its gap with that may be too wide."]}, "run_times": {"this_property": ["r²SCAN+U+rVV10 single point with electric field gradients (28 atoms, 36 k-points, spin-polarised): 51 s on 16 vCPUs (AMD EPYC).", "r²SCAN+U+rVV10 single point (28 atoms, 36 k-points, spin-polarised): 73 s on 16 vCPUs (AMD EPYC).", "Together these used 33 vCPU-minutes."]}}